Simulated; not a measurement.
{"series": "Wet etching of Ge(OH)₃–OGe(OH)₃, with 2 further water molecules", "what_changes": "the etchant", "about": "These values are gathered from the members' own records, and the series may have further members that aren't given here. A pair of members is compared in the methods that have both. The methods disagree on it if two put it in opposite orders, each by more than any stated margin, and it's otherwise too close to tell if one is within that margin. Signs are counted likewise. A percentage is null where the mean size is within the margin. Agreement between methods doesn't show that they're right.", "quantities": [{"quantity": "the free-energy barrier at 25 °C, in kJ/mol, as the largest rise from the separate reactants, their complex or an intermediate", "methods_and_checks": ["Each cluster is a free molecule, whose name gives the bond that breaks after a dash, or as atoms 1 and 2 of its SMILES, and one step's rate isn't a film's etch rate. The functionals' values are def2-TZVPD single points by PySCF 2.15.1, in SMD water unless another continuum is named, on B3LYP-D4's structures, which a learned potential proposed, and with B3LYP-D4's vibrations. Any CCSD(T) is Psi4 1.11's DLPNO, with MP2's correction to the basis limit and ωB97M-V's solvation. The separate reactants are the cluster alone, and the etchant with its waters, each at 1 mol/L but for water, which is pure. Every method's barrier is along the path whose top is the lowest found by ωB97M-V, though it may start from a minimum beside that path, and every method's highest free energy is on that same path, which needn't be the lowest by the other methods. These calculations missed their check against measurements. ωB97M-V's barriers are 13 kJ/mol (17%) off on average for molecules in water, and order 49 of 53 clearly different pairs rightly, but its differences are about as far off as the measured ones are large. Against films' etch rates it's 27 kJ/mol (30%) off for Si, Ge and their compounds, and 44 (54%) too low for metals' oxides. It orders only 24 of 35 clear pairs of films rightly, and wrongly makes nitride faster than silica in dilute HF, and Ge slower than Si in H₂O₂.", {"for": ["OH⁻", "H₃O⁺ (hydrolysis)"], "about": "Water's own path also runs in such a bath, so a barrier above water's doesn't mean that this etchant slows the step."}, {"for": ["H₃O⁺ (hydrolysis)"], "about": "H₃O⁺ has to stay beside the bond, and one of its own few waters attacks, so its barrier is probably higher than in a bath. "}], "members": [{"member": "water", "note": "Associative.", "ωB97M-V": 59.5, "PBE0-D3(BJ)": 54.5, "r²SCAN-D4": 44.4, "LC-ωPBE-D3(BJ)": 63.3, "ωB97M-V in C-PCM": 67.0}, {"member": "OH⁻", "note": "Associative.", "ωB97M-V": 33.2, "PBE0-D3(BJ)": 31.2, "r²SCAN-D4": 30.7, "LC-ωPBE-D3(BJ)": 31.9, "ωB97M-V in C-PCM": 33.3}, {"member": "H₃O⁺ (hydrolysis)", "note": "Associative.", "PBE0-D3(BJ)": 45.1, "r²SCAN-D4": 38.5, "LC-ωPBE-D3(BJ)": 48.5, "ωB97M-V in C-PCM": 43.9}, {"member": "HF", "note": "Associative. Its record lists a doubt.", "ωB97M-V": 40.3, "PBE0-D3(BJ)": 40.3, "r²SCAN-D4": 27.9, "LC-ωPBE-D3(BJ)": 46.5, "ωB97M-V in C-PCM": 47.9}, {"member": "F⁻", "note": "Associative.", "ωB97M-V": 57.6, "PBE0-D3(BJ)": 53.0, "r²SCAN-D4": 52.6, "LC-ωPBE-D3(BJ)": 57.4, "ωB97M-V in C-PCM": 58.2}, {"member": "HF₂⁻", "note": "Associative.", "ωB97M-V": 20.1, "PBE0-D3(BJ)": 23.8, "r²SCAN-D4": 11.3, "LC-ωPBE-D3(BJ)": 30.7, "ωB97M-V in C-PCM": 18.5}, {"member": "H₃PO₄", "note": "Associative.", "ωB97M-V": 39.3, "PBE0-D3(BJ)": 34.3, "r²SCAN-D4": 28.4, "LC-ωPBE-D3(BJ)": 39.4, "ωB97M-V in C-PCM": 38.7}]}, {"quantity": "the path's highest free energy above the separate reactants at 25 °C, in kJ/mol", "methods_and_checks": ["Each cluster is a free molecule, whose name gives the bond that breaks after a dash, or as atoms 1 and 2 of its SMILES, and one step's rate isn't a film's etch rate. The functionals' values are def2-TZVPD single points by PySCF 2.15.1, in SMD water unless another continuum is named, on B3LYP-D4's structures, which a learned potential proposed, and with B3LYP-D4's vibrations. Any CCSD(T) is Psi4 1.11's DLPNO, with MP2's correction to the basis limit and ωB97M-V's solvation. The separate reactants are the cluster alone, and the etchant with its waters, each at 1 mol/L but for water, which is pure. Every method's barrier is along the path whose top is the lowest found by ωB97M-V, though it may start from a minimum beside that path, and every method's highest free energy is on that same path, which needn't be the lowest by the other methods. These calculations missed their check against measurements. ωB97M-V's barriers are 13 kJ/mol (17%) off on average for molecules in water, and order 49 of 53 clearly different pairs rightly, but its differences are about as far off as the measured ones are large. Against films' etch rates it's 27 kJ/mol (30%) off for Si, Ge and their compounds, and 44 (54%) too low for metals' oxides. It orders only 24 of 35 clear pairs of films rightly, and wrongly makes nitride faster than silica in dilute HF, and Ge slower than Si in H₂O₂.", {"for": ["OH⁻", "H₃O⁺ (hydrolysis)"], "about": "Water's own path also runs in such a bath, so a barrier above water's doesn't mean that this etchant slows the step."}, {"for": ["H₃O⁺ (hydrolysis)"], "about": "H₃O⁺ has to stay beside the bond, and one of its own few waters attacks, so its barrier is probably higher than in a bath. "}], "members": [{"member": "water", "ωB97M-V": 59.5, "PBE0-D3(BJ)": 54.5, "r²SCAN-D4": 41.0, "LC-ωPBE-D3(BJ)": 63.3, "ωB97M-V in C-PCM": 67.0}, {"member": "OH⁻", "ωB97M-V": -11.0, "PBE0-D3(BJ)": -8.3, "r²SCAN-D4": -18.4, "LC-ωPBE-D3(BJ)": -2.4, "ωB97M-V in C-PCM": -28.1}, {"member": "H₃O⁺ (hydrolysis)", "PBE0-D3(BJ)": 45.1, "r²SCAN-D4": 38.5, "LC-ωPBE-D3(BJ)": 48.5, "ωB97M-V in C-PCM": 43.9}, {"member": "HF", "ωB97M-V": 40.3, "PBE0-D3(BJ)": 40.3, "r²SCAN-D4": 27.9, "LC-ωPBE-D3(BJ)": 46.5, "ωB97M-V in C-PCM": 47.9}, {"member": "F⁻", "ωB97M-V": 37.5, "PBE0-D3(BJ)": 37.1, "r²SCAN-D4": 23.9, "LC-ωPBE-D3(BJ)": 48.3, "ωB97M-V in C-PCM": 24.7}, {"member": "HF₂⁻", "ωB97M-V": 20.1, "PBE0-D3(BJ)": 23.8, "r²SCAN-D4": 5.5, "LC-ωPBE-D3(BJ)": 30.7, "ωB97M-V in C-PCM": 14.8}, {"member": "H₃PO₄", "ωB97M-V": 39.3, "PBE0-D3(BJ)": 31.9, "r²SCAN-D4": 23.3, "LC-ωPBE-D3(BJ)": 39.4, "ωB97M-V in C-PCM": 38.7}]}, {"quantity": "the free energy of the whole reaction with the neutral reagent, between separate molecules with no explicit water at 25 °C, in kJ/mol", "methods_and_checks": ["Each cluster is a free molecule, whose name gives the bond that breaks after a dash, or as atoms 1 and 2 of its SMILES, and one step's rate isn't a film's etch rate. The functionals' values are def2-TZVPD single points by PySCF 2.15.1, in SMD water unless another continuum is named, on B3LYP-D4's structures, which a learned potential proposed, and with B3LYP-D4's vibrations. Any CCSD(T) is Psi4 1.11's DLPNO, with MP2's correction to the basis limit and ωB97M-V's solvation. The separate reactants are the cluster alone, and the etchant with its waters, each at 1 mol/L but for water, which is pure.", "Against eight measured equilibria, ωB97M-V's net reactions are 28 kJ/mol (109%) too favourable for the four in which HF replaces a borate's OH, and 6 (47%) off on average for the rest.", {"for": ["HF"], "about": "Against the NBS tables (Wagman et al., J. Phys. Chem. Ref. Data 11, Suppl. 2, 1982), ωB97M-V in SMD hydrates a lone HF 14 kJ/mol (43%) too weakly, and a water 4 kJ/mol (16%) too strongly, which by itself makes the side with HF too high."}], "members": [{"member": "water", "ωB97M-V": -7.4, "PBE0-D3(BJ)": -7.2, "r²SCAN-D4": -7.9, "LC-ωPBE-D3(BJ)": -6.9, "CCSD(T)": -6.5, "ωB97M-V in C-PCM": -3.5}, {"member": "HF", "ωB97M-V": -29.3, "PBE0-D3(BJ)": -27.7, "r²SCAN-D4": -31.4, "LC-ωPBE-D3(BJ)": -28.6, "CCSD(T)": -25.0, "ωB97M-V in C-PCM": -22.6}, {"member": "H₃PO₄", "ωB97M-V": -1.2, "PBE0-D3(BJ)": -1.5, "r²SCAN-D4": -0.5, "LC-ωPBE-D3(BJ)": -1.7, "CCSD(T)": -0.3, "ωB97M-V in C-PCM": 4.0}], "agreement": {"margin": 4.0, "all methods": {"on_each_member's_sign": {"agree": 1, "disagree": 0, "too_close_to_tell": 2}, "on_each_pair's_order": {"agree": 3, "disagree": 0}}, "PBE0-D3(BJ) against ωB97M-V": {"on_each_member's_sign": {"agree": 2, "disagree": 0, "too_close_to_tell": 1}, "on_each_pair's_order": {"agree": 3, "disagree": 0}, "mean_difference": 0.5, "mean_absolute_difference_as_percent_of_the_mean_size": 5.5, "mean_absolute_difference_in_changes_between_members_as_percent_of_their_mean_size": 6.8}, "r²SCAN-D4 against ωB97M-V": {"on_each_member's_sign": {"agree": 2, "disagree": 0, "too_close_to_tell": 1}, "on_each_pair's_order": {"agree": 3, "disagree": 0}, "mean_difference": -0.633, "mean_absolute_difference_as_percent_of_the_mean_size": 8.7, "mean_absolute_difference_in_changes_between_members_as_percent_of_their_mean_size": 10.0}, "LC-ωPBE-D3(BJ) against ωB97M-V": {"on_each_member's_sign": {"agree": 2, "disagree": 0, "too_close_to_tell": 1}, "on_each_pair's_order": {"agree": 3, "disagree": 0}, "mean_difference": 0.233, "mean_absolute_difference_as_percent_of_the_mean_size": 4.5, "mean_absolute_difference_in_changes_between_members_as_percent_of_their_mean_size": 4.3}, "CCSD(T) against ωB97M-V": {"on_each_member's_sign": {"agree": 2, "disagree": 0, "too_close_to_tell": 1}, "on_each_pair's_order": {"agree": 3, "disagree": 0}, "mean_difference": 2.03, "mean_absolute_difference_as_percent_of_the_mean_size": 16.1, "mean_absolute_difference_in_changes_between_members_as_percent_of_their_mean_size": 12.1}, "ωB97M-V in C-PCM against ωB97M-V": {"on_each_member's_sign": {"agree": 1, "disagree": 0, "too_close_to_tell": 2}, "on_each_pair's_order": {"agree": 3, "disagree": 0}, "mean_difference": 5.27, "mean_absolute_difference_as_percent_of_the_mean_size": 41.7, "mean_absolute_difference_in_changes_between_members_as_percent_of_their_mean_size": 10.0}}}]}